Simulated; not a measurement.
{"formula": "C13H14CuN4O2S", "space_group": "P-1", "property": "relaxed structure and formation energy", "method": {"name": "r²SCAN+rVV10", "program": "dft", "known_error": "On molecular and organic crystals with hydrogen in our tests, none with a Hubbard U, it put 14 formation energies 0.1 eV per atom below their measured enthalpies, and made volumes 5% too small, on average. Its competing phases and elements may have used any of our builds. Put on one zero, their energies agreed within 0.13 meV per atom in nine of ten, but about one magnetic run in fifty ended in another state."}, "notes": ["The hull is built from a list of measured and predicted phases of these elements, in the same method. Most of those were relaxed by a learned potential and then loosely by DFT, which in a few left the potential's cell as it was.", "In our tests the cohesive energies of 22 transition metals missed by 0.4 eV per atom on average, and a compound carries its elements' errors in proportion.", "The formation energy leaves out zero-point energy, which matters with so much hydrogen, and in our tests those of compounds rich in N–H bonds lay 0.06 to 0.19 eV per atom below their measured enthalpies.", "The cohesive energy is relative to free atoms, and not to free molecules.", "An organic compound can lie far above the hull and still keep, since its bonds change only over high barriers.", "The groups are judged by their atoms' distances, and leave out bonds to metals.", "A label such as C1 counts that element's sites, in the structure's order.", "The formation energy is relative to fcc Cu, graphite, O₂ molecules, N₂ molecules, H₂ molecules and orthorhombic S₈.", "Our list of phases has no other structure of this formula, so none was compared.", "r²SCAN binds monovalent Cu in oxides too weakly against divalent Cu and the metal, by about 0.1 eV for each Cu atom in our test against measurement. So it makes Cu₂O unstable against CuO and Cu, though the real one is stable.", "Without a U, the gap in r²SCAN+rVV10 of a compound with moments on an open d shell can be several times too narrow.", "r²SCAN+rVV10 can choose the wrong magnetic order, or give one to a crystal that really has none."], "caution": "Some of these results are doubtful; see the notes after them.", "values": {"formation_energy_eV_per_atom": -0.114, "energy_above_hull_meV_per_atom": 237, "cohesive_energy_eV_per_atom": 4.83, "band_gap_eV": 1.25, "gap_is_direct": true, "least_direct_gap_eV": 1.25, "density_g_per_cm3": 1.74, "volume_Å3_per_atom": 9.65, "magnetic_order": "antiferromagnetic", "kind_of_order_is_decided_in_this_method": false, "net_moment_μB_per_formula_unit": 0.0, "covalent_groups_of_non_metals_per_formula_unit": {"C12H10N4OS": 1, "CH4O": 1}, "dimensions_of_bonding": 0, "is_polar": false, "nearest_neighbours_Å": {"O–H": 0.99, "N–H": 1.03, "C–H": 1.08, "C–N": 1.3, "C–O": 1.32, "N–N": 1.33, "C–C": 1.38, "C–S": 1.76, "Cu–N": 1.89}, "neighbours": {"Cu": "2 N at 1.89 and 2.00 Å, 1 O at 2.05 Å and 1 S at 2.21 Å [CuN₂OS square, angles 79 to 113°]", "C1 and C8": "1 N at 1.33 Å and 2 C at 1.41 to 1.45 Å", "C2, C6, C10, C11 and C12": "1 H at 1.08 to 1.09 Å and 2 C at 1.38 to 1.42 Å (C–C–C 119 to 123°)", "C3": "3 H at 1.09 Å and 1 N at 1.45 Å", "C4": "2 N at 1.33 and 1.34 Å (118° apart) and 1 S at 1.76 Å", "C5": "3 C (2 at 1.41 and 1 at 1.42 Å)", "C7": "1 O at 1.32 Å and 2 C at 1.39 and 1.43 Å", "C9": "1 H at 1.09 Å, 1 N at 1.30 Å and 1 C at 1.45 Å (N–C–C 114°)", "C13": "3 H (2 at 1.09 and 1 at 1.10 Å) and 1 O at 1.42 Å", "O1": "1 C at 1.32 Å and 1 Cu at 2.05 Å (C–O–Cu 110°)", "O2": "1 H at 0.99 Å and 1 C at 1.42 Å", "N1": "2 C at 1.33 Å (124° apart) and 1 Cu at 1.89 Å", "N2": "1 H at 1.03 Å and 2 C at 1.33 and 1.45 Å (C–N–C 124°)", "N3": "1 N at 1.33 Å and 1 C at 1.34 Å (N–N–C 112°)", "N4": "1 C at 1.30 Å, 1 N at 1.33 Å (C–N–N 123°) and 1 Cu at 2.00 Å", "H1, H2, H3, H4, H6, H7, H8, H9, H10, H11, H12 and H13": "1 C at 1.08 to 1.10 Å", "H5": "1 N at 1.03 Å, facing 1 O at 1.76 Å (N–H···O 161°)", "H14": "1 O at 0.99 Å, facing 1 O at 1.67 Å (O–H···O 170°)", "S": "1 C at 1.76 Å and 1 Cu at 2.21 Å (C–S–Cu 94°)"}, "lowest_mixture_of_other_formulas": [{"formula": "C", "share_of_atoms": 0.352}, {"formula": "NH4CH2O2N", "space_group": "Ibam", "share_of_atoms": 0.209, "formation_energy_eV_per_atom": -0.731, "structure_is_from": "the Materials Project"}, {"formula": "NH3", "space_group": "P2_13", "share_of_atoms": 0.152, "formation_energy_eV_per_atom": -0.365, "structure_is_from": "the Materials Project"}, {"formula": "NH3·H2O", "space_group": "Pbca", "share_of_atoms": 0.133, "formation_energy_eV_per_atom": -0.675}, {"formula": "(NH4)2S", "space_group": "Fm-3m", "share_of_atoms": 0.105, "formation_energy_eV_per_atom": -0.377, "structure_is_from": "OQMD"}, {"formula": "Cu3S2", "space_group": "P-42_1m", "share_of_atoms": 0.048, "formation_energy_eV_per_atom": -0.267, "structure_is_by_analogy": true}], "energy_above_that_mixture_meV_per_atom": 237}, "structure": {"cell": {"a": 7.841, "b": 9.367, "c": 9.897, "alpha": 92.58, "beta": 90.09, "gamma": 111.46}, "sites": [["Cu", "2i", 0.1269, 0.4648, 0.301], ["C", "2i", 0.0103, 0.6252, 0.1173], ["C", "2i", 0.0313, 0.2053, 0.0444], ["C", "2i", 0.0611, 0.9494, 0.3208], ["C", "2i", 0.0711, 0.2523, 0.5194], ["C", "2i", 0.11, 0.3209, 0.952], ["C", "2i", 0.1567, 0.8507, 0.9399], ["C", "2i", 0.2045, 0.6799, 0.1011], ["C", "2i", 0.2244, 0.5399, 0.7546], ["C", "2i", 0.251, 0.6462, 0.6472], ["C", "2i", 0.2752, 0.7954, 0.0103], ["C", "2i", 0.2967, 0.3863, 0.9169], ["C", "2i", 0.3545, 0.494, 0.8197], ["C", "2i", 0.4757, 0.0499, 0.6743], ["O", "2i", 0.2982, 0.619, 0.1754], ["O", "2i", 0.4004, 0.152, 0.7384], ["N", "2i", 0.05, 0.4787, 0.7893], ["N", "2i", 0.0911, 0.1629, 0.6136], ["N", "2i", 0.0982, 0.7518, 0.5068], ["N", "2i", 0.1016, 0.6634, 0.6076], ["H", "2i", 0.0104, 1.0315, 0.2777], ["H", "2i", 0.1177, 0.1578, 0.0977], ["H", "2i", 0.1176, 0.897, 0.2405], ["H", "2i", 0.1701, 0.0098, 0.3943], ["H", "2i", 0.2206, 0.1745, 0.6455], ["H", "2i", 0.2178, 0.9431, 0.8721], ["H", "2i", 0.3825, 0.7034, 0.6012], ["H", "2i", 0.3715, 0.9714, 0.6051], ["H", "2i", 0.3964, 0.3493, 0.9656], ["H", "2i", 0.422, 0.8445, 0.9948], ["H", "2i", 0.4022, 0.8876, 0.3824], ["H", "2i", 0.4973, 0.5408, 0.7919], ["H", "2i", 0.4868, 0.0175, 0.2511], ["H", "2i", 0.4957, 0.7559, 0.2282], ["S", "2i", 0.2719, 0.3667, 0.439]], "relaxed_in": "r²SCAN+rVV10", "before_relaxation": {"source": "a measured one from the Crystallography Open Database", "space_group": "P-1", "cell": {"a": 7.92, "b": 9.51, "c": 10.074, "alpha": 91.71, "beta": 90, "gamma": 111.22}, "sites": [["Cu", "2i", 0.1274, 0.4724, 0.2991], ["C", "2i", 0.0097, 0.6281, 0.1146], ["C", "2i", 0.033, 0.2087, 0.0496], ["C", "2i", 0.0551, 0.934, 0.3194], ["C", "2i", 0.0718, 0.2609, 0.5167], ["C", "2i", 0.1108, 0.3208, 0.9555], ["C", "2i", 0.1517, 0.8454, 0.9345], ["C", "2i", 0.2, 0.6812, 0.0981], ["C", "2i", 0.2232, 0.5354, 0.7563], ["C", "2i", 0.2475, 0.6404, 0.6482], ["C", "2i", 0.2692, 0.792, 0.0067], ["C", "2i", 0.2945, 0.3849, 0.9195], ["C", "2i", 0.3518, 0.4898, 0.822], ["C", "2i", 0.4698, 0.0533, 0.6687], ["O", "2i", 0.2949, 0.6228, 0.1753], ["O", "2i", 0.4025, 0.1553, 0.7342], ["N", "2i", 0.0505, 0.4745, 0.7919], ["N", "2i", 0.0939, 0.1732, 0.6109], ["N", "2i", 0.0962, 0.7447, 0.5073], ["N", "2i", 0.0982, 0.6545, 0.6096], ["H", "2i", 0.0086, 0.9862, 0.2574], ["H", "2i", 0.1057, 0.172, 0.0999], ["H", "2i", 0.1209, 0.8814, 0.2723], ["H", "2i", 0.1344, 0.0055, 0.3821], ["H", "2i", 0.2023, 0.1807, 0.6313], ["H", "2i", 0.202, 0.9204, 0.8736], ["H", "2i", 0.3593, 0.692, 0.6107], ["H", "2i", 0.3756, 0.9827, 0.6145], ["H", "2i", 0.3794, 0.3554, 0.9629], ["H", "2i", 0.3933, 0.832, 0.9922], ["H", "2i", 0.4304, 0.8919, 0.3862], ["H", "2i", 0.4736, 0.5302, 0.7997], ["H", "2i", 0.49, 0.0002, 0.2666], ["H", "2i", 0.499, 0.769, 0.25], ["S", "2i", 0.2709, 0.372, 0.4351]]}}, "measured": ["Measured at 130 K: a = 7.920 Å, b = 9.510 Å, c = 10.074 Å, α = 91.71°, β = 90.00° and γ = 111.22° (Hickey et al., Dalton transactions, 2011; COD 7014800). The relaxed volume is 4.4% smaller. In the measured cell, the relaxed fractional coordinates put every atom but H within 0.14 Å of its measured place, and every H within 0.47 Å. A measured place of H is often rough, above all where it was found with X-rays, which hardly see H and put it too near the atom that it is bonded to."], "notes_on_the_results": {"notes": ["DFT reaches this structure both by itself and after a learned potential has taken the relaxation's first steps. No distortion of lower symmetry was looked for, except any that an order of spins or orbitals brings, so the crystal may be unstable against one.", "The lowest orders that were compared lie within 1 meV per magnetic atom of each other, so in this method the crystal would order only below about 10 K, if at all, unless other pairs of spins couple more strongly.", "The strongest bonds, judged by their lengths, form separate CuC₁₂ON₄H₁₀S and CH₄O groups, and the shortest contact between those is O–H at 1.67 Å. Between atoms other than H it is O–O at 2.65 Å.", "The magnetic order is undecided, since the lowest states are too close to rank with confidence.", "The gap depends on the order: in r²SCAN+rVV10 and on the same k-points, another state, with a net moment of 1.0 μB per formula unit, has a gap that is 0.07 eV narrower.", "The band gap is direct, at the zone-boundary point k = (0, 0.5, −0.5). The conduction bands are as low at Γ, to within 0.01 eV. Here k is in the reciprocal axes of the conventional cell."]}, "run_times": {"relaxation_and_ground_state": ["The learned potential PET-MAD, first guess at the structure, which DFT may not use (70 atoms): 43 s on 4 vCPUs (Intel Xeon).", "r²SCAN+rVV10 single point, 25 runs: from 7 s (70 atoms, 12 k-points, light settings) to 40 s (70 atoms, 18 k-points, spin-polarised) on 16 vCPUs, summing to 7.3 min.", "r²SCAN+rVV10 relaxation, 5 runs (70 atoms, spin-polarised): from 25 s (18 k-points, 2 steps) to 2.3 min (60 k-points, 2 steps) on 16 vCPUs, summing to 7.4 min.", "r²SCAN+rVV10 single point with band energies, 3 runs (70 atoms, 60 k-points, spin-polarised): from 96 s (bands at 15 k-points) to 3.1 min (bands at 95 k-points) on 16 vCPUs (AMD EPYC), summing to 6.9 min.", "Together these used 5.8 vCPU-hours."]}}